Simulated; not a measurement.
{"formula": "CuZn2Ga8", "space_group": "P4/mmm", "property": "relaxed structure and formation energy", "method": {"name": "r²SCAN", "program": "dft", "known_error": "On alloys and other crystals with few anions or none in our tests, it missed measured formation enthalpies by 0.05 eV per atom and volumes by 1.5% on average. Its competing phases and elements may have used any of our builds. Put on one zero, their energies agreed within 0.13 meV per atom in nine of ten, but about one magnetic run in fifty ended in another state."}, "notes": ["A learned potential took the relaxation's first steps, and DFT finished it. No distortion of lower symmetry was looked for, except any that an order of spins or orbitals brings, so the crystal may be unstable against one.", "The hull is built from a list of measured and predicted phases of these elements, in the same method. Most of those were relaxed by a learned potential and then loosely by DFT, which in a few left the potential's cell as it was.", "In our tests the cohesive energies of 22 transition metals missed by 0.4 eV per atom on average, and a compound carries its elements' errors in proportion.", "The states at the Fermi level are averaged over about 0.1 eV.", "A label such as Ga1 counts that element's sites, in the structure's order.", "The formation energy is relative to fcc Cu, hcp Zn and α-Ga.", "Our list of phases has no other structure of this formula, so none was compared."], "caution": "Some of these results are doubtful; see the notes after them.", "structure": {"cell": {"a": 3.999, "c": 11.465}, "sites": [["Cu", "1a", 0, 0, 0], ["Zn", "2g", 0, 0, 0.3244], ["Ga", "2e", 0, 0.5, 0.5], ["Ga", "2h", 0.5, 0.5, 0.3081], ["Ga", "4i", 0, 0.5, 0.1342]], "relaxed_in": "r²SCAN", "before_relaxation": {"source": "a calculated one from the Alexandria database", "space_group": "P4/mmm", "cell": {"a": 4.205, "c": 11.039}, "sites": [["Cu", "1a", 0, 0, 0], ["Zn", "2g", 0, 0, 0.3244], ["Ga", "2e", 0, 0.5, 0.5], ["Ga", "2h", 0.5, 0.5, 0.3121], ["Ga", "4i", 0, 0.5, 0.1342]]}}, "values": {"formation_energy_eV_per_atom": 0.092, "energy_above_hull_meV_per_atom": 123, "cohesive_energy_eV_per_atom": 2.59, "band_gap_eV": 0.0, "states_at_fermi_level_per_eV_per_atom": 0.34, "unenhanced_sommerfeld_coefficient_mJ_per_K2_per_mol_of_atoms": 0.8, "density_g_per_cm3": 6.81, "volume_Å3_per_atom": 16.67, "magnetic_order": "none", "dimensions_of_bonding": 3, "is_polar": false, "nearest_neighbours_Å": {"Cu–Ga": 2.52, "Ga–Ga": 2.82, "Zn–Ga": 2.83}, "neighbours": {"Cu": "8 Ga at 2.52 Å [cube]", "Zn": "12 Ga (4 at 2.83, 4 at 2.84 and 4 at 2.96 Å) [cuboctahedron]", "Ga1": "8 Ga (4 at 2.83 and 4 at 2.97 Å) and 4 Zn at 2.84 Å [cuboctahedron]", "Ga2": "8 Ga (4 at 2.82 and 4 at 2.97 Å) and 4 Zn at 2.83 Å [cuboctahedron]", "Ga3": "2 Cu at 2.52 Å (105° apart), 7 Ga (2 at 2.82, 4 at 2.83 and 1 at 3.08 Å) and 2 Zn at 2.96 Å"}, "shortest_distances_of_other_pairs_Å": {"Cu–Zn": 3.72, "Cu–Cu": 4.0, "Zn–Zn": 4.0}, "lowest_mixture_of_other_formulas": [{"formula": "Ga", "share_of_atoms": 0.722}, {"formula": "Cu17Zn35", "space_group": "P1", "share_of_atoms": 0.27, "formation_energy_eV_per_atom": -0.115, "structure_is_from": "the Materials Project"}, {"formula": "CuGa2", "space_group": "Fm-3m", "share_of_atoms": 0.008, "formation_energy_eV_per_atom": -0.099, "structure_is_by_analogy": true}], "energy_above_that_mixture_meV_per_atom": 123}, "notes_on_the_results": {"notes": ["In a separate calculation of its elastic constants at 0 K, a strain lowered the structure's energy, so it came out mechanically unstable. These values are for it undistorted.", "The CuGa₂ in the mixture lies 21 meV per atom below a measured form, which is in space group P4/mmm (COD 1524302).", "No moments survive from a start with parallel spins."]}, "run_times": {"relaxation_and_ground_state": ["The learned potential PET-MAD, first guess at the structure, which DFT may not use (11 atoms): 17 s on 4 vCPUs (AMD EPYC).", "r²SCAN single point, 4 runs (11 atoms): from 7 s (243 k-points, light settings) to 16 s (432 k-points) on 4 vCPUs (AMD EPYC), summing to 46 s.", "r²SCAN relaxation, 2 runs (11 atoms): 8 s (196 k-points, 6 steps) and 10 s (432 k-points, 4 steps) on 16 vCPUs (AMD EPYC).", "r²SCAN single point with band energies (11 atoms, 256 k-points, bands at 126 k-points): 9 s on 16 vCPUs (AMD EPYC).", "Together these used 11 vCPU-minutes."]}}